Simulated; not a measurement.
{"formula": "V4O3F5", "space_group": "Cm", "property": "refractive index and optical absorption", "method": {"name": "r²SCAN+U by independent particles, moved to HSE06's gap, without excitons, local fields, phonons or spin–orbit coupling", "program": "dft", "known_error": "We have no test on magnets, and in our tests on 54 other crystals with direct gaps over 1.2 eV, it missed the refractive index measured below the gap by 3% on average."}, "notes": ["HSE06 can hold up moments and open a false gap in a compound that is really a metal, as many with one d electron or a mixed valence are.", "The onsets share the error of HSE06's gap. In our tests on seven magnetic oxides of Ti or V, HSE06's gap was 0.9 to 2.2 eV wider than the measured one.", "Coordinates of k are in the reciprocal axes of the conventional cell.", "The remaining notes are on the crystal's structure and ground state.", "In our tests on five chlorides and bromides, the gap in r²SCAN with a U was up to 1.5 eV too narrow. We have tested no fluoride, whose gap may be several eV too narrow.", "r²SCAN+U can choose the wrong magnetic order, or give one to a crystal that really has none.", "With a U, an order of the d orbitals can distort a crystal far more than it really does."], "caution": "Some of these results are doubtful; see the notes after them.", "structure": {"cell": {"a": 8.885, "b": 6.852, "c": 6.122, "beta": 133.39}, "sites": [["V", "2a", 0, 0, 0], ["V", "2a", 0.0099, 0, 0.5414], ["V", "2a", 0.4678, 0, 0.7304], ["V", "2a", 0.5029, 0, 0.2631], ["O", "2a", 0.1753, 0, 0.4373], ["O", "2a", 0.209, 0, 0.9659], ["O", "2a", 0.7957, 0, 0.5465], ["F", "2a", 0.7871, 0, 0.0548], ["F", "4b", 0.4919, 0.197, 0.0008], ["F", "4b", 0.498, 0.1965, 0.5123]], "relaxed_in": "r²SCAN+U (U = 1 eV on V)", "starting_structure": "a calculated one from the Alexandria database"}, "values": {"refractive_index_at_long_wavelengths": 2.84, "electronic_permittivity": 8.05, "refractive_index_at_589_nm": 1.61, "refractive_index_at_589_nm_by_polarisation": {"nearly perpendicular to the ab plane": 0.54, "along b": 1.7, "at 10° from a": 2.67}, "birefringence_at_long_wavelengths": 2.079, "birefringence_at_589_nm": 2.129, "abbe_number": null, "onset_of_direct_absorption_at_1_per_μm_eV": 1.1, "onset_above_band_gap_eV": 0.16, "onset_of_direct_absorption_at_10_per_μm_eV": 1.11, "direct_absorption_at_589_nm_per_μm": 26, "efficiency_of_an_ideal_solar_cell_0.5_μm_thick_by_direct_absorption_percent": 26.3}, "ground_state": {"method": "r²SCAN+U", "program": "dft", "energy_above_hull_meV_per_atom": 39, "magnetic_order": "ferromagnetic"}, "notes_on_the_results": {"notes": ["Every transition is moved up by 0.61 eV, which makes the least direct gap 1.10 eV, as in HSE06. The band gap in HSE06 is 0.94 eV, and without phonons nothing is absorbed between the two.", "The transition across r²SCAN+U's least direct gap, at a point near k = (0.54, 0, 0.07), is weak: its Kane energy 2|p|²/m is 0.27 eV, as a mean over polarisations. No transition at that point up to 3.0 eV higher has a mean Kane energy of 1 eV. But absorption is strong just above that gap, so the transition across the least direct gap doesn't describe the edge.", "Some polarisation reaches 1 per μm at 1.10 eV, and at 1.19 eV all of them do, a spread of 0.09 eV. The first polarisation lies at 54° from a and the last at 13° from c, 88° apart.", "Up to 8 eV, the mean ε₂, smoothed by 0.1 eV, has 5 peaks, of which the lowest in energy and the most prominent are 14 at 1.3 eV, 10 at 1.8 eV, 1.2 at 5.3 eV and 2.0 at 6.6 eV.", "Light of 589 nm lies above the direct gap, so the index there is the real part of a complex one, which we haven't tested and which can change fast with the wavelength. The mean index doesn't rise from 656 nm to 486, where it is 2.02 and 0.62, so it has no Abbe number.", "Sunlight (AM1.5G) offers 51.6 mA/cm² above the band gap of 0.94 eV, of which a film 500 nm thick on a mirror, with no reflection at its front, absorbs 44.3 by direct transitions. With only the radiative loss of a perfect absorber with that gap, a film's efficiency would be 26.3%. That is as uncertain as the absorption near the edge.", "The shift exceeds the gap that it corrects, so the strength of the absorption near the edge is uncertain. Where that absorption is strong, the index is uncertain too, even at long wavelengths. In a magnet one shift for all transitions is crude, and those within an ion's own shell, which colour many such crystals, are missing.", "The remaining notes are on the crystal's structure and ground state.", "The crystal's relaxation began in space group Imm2 with 12 atoms in the primitive cell, and didn't keep that symmetry."]}, "run_times": {"this_property": ["HSE06 single point with band energies, 2 runs (12 atoms, 60 k-points, bands at 6 k-points, spin-polarised): 40 to 45 s each on 16 vCPUs (AMD EPYC).", "PBEsol+U single point, 2 runs (12 atoms, 3×3×3 k-mesh, spin-polarised): 9 to 10 s each on 4 vCPUs (AMD EPYC).", "PBEsol+U search for the lowest filling of the orbitals (12 atoms, 3×3×3 k-mesh, spin-polarised, light settings): 45 s on 4 vCPUs (AMD EPYC).", "r²SCAN+U single point with independent-particle optics (12 atoms, 294 k-points, 109 bands, k·p interpolation between the k-points, spin-polarised): 64 s on 16 vCPUs (AMD EPYC).", "r²SCAN+U single point with independent-particle optics (12 atoms, 294 k-points, 1 k-point for the optics, 35 empty bands, spin-polarised): 51 s on 16 vCPUs (AMD EPYC).", "Together these used 58 vCPU-minutes."]}}